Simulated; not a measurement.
{"formula": "K3FeAs2O6", "space_group": "P-3m1", "property": "Bader charges", "method": {"name": "r²SCAN+U (U = 2.5 eV on Fe), with Bader's analysis of the density", "program": "our DFT code", "known_error": "In our tests on over 100 crystals, our DFT code's and VASP's mean charges of an element differed by 0.01 e in the median, and by about 0.3 e at most, in perchlorates, where our DFT code's match a calculation with all the electrons."}, "notes": ["A Bader charge is not an oxidation state: in a salt it's usually smaller, and in an alloy it also counts how the atoms share the space.", "Our own script averages the atoms' charges, and gives any maximum of the density on a bond between two like atoms of a non-metal or metalloid to those atoms.", "The remaining notes are on the crystal's structure and ground state.", "In our tests on oxides, the gap in r²SCAN with a U missed measured ones by 0.5 eV on average, and was about as often too wide as too narrow.", "r²SCAN+U can choose the wrong magnetic order, or give one to a crystal that really has none."], "structure": {"cell": {"a": 5.609, "c": 6.875}, "sites": [["K", "1a", 0, 0, 0], ["K", "2d", "1/3", "2/3", 0.3324], ["Fe", "1b", 0, 0, 0.5], ["As", "2d", "1/3", "2/3", 0.7884], ["O", "6i", 0.1702, 0.8298, 0.6772]], "relaxed_in": "r²SCAN+U (U = 2.5 eV on Fe)", "starting_structure": "a calculated one from the Alexandria database"}, "values": {"mean_charges_e": {"K": 0.84, "Fe": 1.99, "As": 1.66, "O": -1.3}, "mean_basin_volumes_Å3": {"K": 18.0, "Fe": 7.8, "As": 20.1, "O": 14.2}}, "ground_state": {"method": "r²SCAN+U", "program": "our DFT code", "energy_above_hull_meV_per_atom": 32, "magnetic_order": "antiferromagnetic"}, "run_times": {"this_property": ["Our DFT code, r²SCAN+U single point with Bader charges (24 atoms, 144 k-points, spin-polarised): 99 s on 16 vCPUs (Intel Xeon)."]}}